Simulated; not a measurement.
{"formula": "Y2Ni3RuGa4", "space_group": "P-4m2", "property": "optical response and colour of a metal", "method": {"name": "r²SCAN", "program": "dft", "known_error": "In our tests on 21 metals, its reflectance near 633 nm missed the measured one by 4 percentage points in the median, but by 19 to 28 in copper, TiN and AuAl₂, and in an earlier test by 38 in VN."}, "notes": ["The spectrum is that of independent particles, without local fields or spin–orbit coupling. The free electrons' damping isn't calculated, but taken as 0.1 eV. The transitions between bands are smeared by 0.1 eV, and their lifetimes, which would smooth peaks and dips, are left out.", "A reflectance is a flat surface's at normal incidence, and the colour is that of its mirror reflection in daylight. They and ε are means over polarisations. The film is free-standing and has that mean ε, and the sunlight is AM1.5G. The sphere is far smaller than the wavelength, and a value for a range is a mean over photon energy.", "The lowest plasmon is taken as the first energy at which ε₁ rises through zero with an ε₂ under 2, or under 5 if that zero is sharp. The strongest peak of energy loss can lie far higher. Over 8 eV ε₁ often grazes zero, so the plasmon can be many eV wide, and another zero could have counted. Its energy hasn't been tested against measurement."], "structure": {"cell": {"a": 4.138, "c": 9.577}, "sites": [["Y", "2g", 0, 0.5, 0.2438], ["Ni", "1a", 0, 0, 0], ["Ni", "2g", 0, 0.5, 0.6242], ["Ru", "1b", 0.5, 0.5, 0], ["Ga", "1c", 0.5, 0.5, 0.5], ["Ga", "1d", 0, 0, 0.5], ["Ga", "2g", 0, 0.5, 0.8678]], "relaxed_in": "r²SCAN", "starting_structure": "a calculated one from the Alexandria database"}, "values": {"unscreened_plasma_energy_of_free_electrons_eV": 4.19, "least_unscreened_plasma_energy_over_polarisations_eV": 3.12, "polarisation_of_plasmon_and_onset": "across c", "lowest_plasmon_eV": 14.29, "interband_onset_eV": null, "reflectance_percent": {"450 nm": 49, "550 nm": 58, "633 nm": 61, "650 nm": 62}, "permittivity_at_633_nm": {"ε1": -7.6, "ε2": 17}, "interband_ε2": {"0.5 eV": 82, "0.75 eV": 49, "1 eV": 36, "1.25 eV": 30, "1.5 eV": 22, "2 eV": 16, "3 eV": 9.2, "5 eV": 6.0}, "plasmonic_quality_−ε1/ε2_at_633_nm": 0.46, "colour_CIELAB": {"L*": 80, "a*": -1, "b*": 8, "C*": 8}, "sunlight_absorbed_by_an_opaque_piece_percent": 37, "daylight_through_a_10_nm_film_percent": 29, "width_of_hyperbolic_range_eV": 0.0, "absorption_of_a_small_sphere_in_water_um2_per_um3": {"400 to 700 nm": 22, "700 to 1350 nm": 5.1}, "mean_interband_ε2_from_800_to_2500_nm": 40}, "ground_state": {"method": "r²SCAN", "program": "dft", "energy_above_hull_meV_per_atom": 9, "magnetic_order": "none"}, "notes_on_the_results": {"notes": ["The free electrons' plasma energy is 4.19 eV (4.6 across c and 3.1 along c). The plasmon is given for light polarised across c, where the crystal conducts best. That polarisation's ε₁ first rises through zero at 4.20 eV, but with an ε₂ of 7.0 that is too damped to count as a plasmon. The lowest zero that is sharp, or has little loss, is the plasmon at 14.29 eV.", "Up to 8 eV, the mean ε₂ of the transitions between bands has a local peak of 7.4 at 6.0 eV. For light polarised across c, the ε₂ of the transitions between bands is already over 1 at 0.3 eV, the lowest energy that is looked at, so no onset is given. A clear window, in which it stays under 1 just above the plasmon, is looked for only where the plasmon lies under 5 eV.", "The absorption of a small sphere of it in water has no strong, clear peak between 0.5 and 5 eV, but rises to 68 μm² per μm³ by 5 eV. The sphere's plasmon needs ε₁ near −3.5 and a small ε₂.", "From 3.21 eV to 4.16 eV, ε₁ is negative for one polarisation and positive for another, and that is the widest of several such stretches. But to count as hyperbolic it has to be larger in size than ε₂ in both, and no such range is 0.05 eV wide. Within that stretch it comes nearest at 3.62 eV, where ε is −0.79 + 7.6i across c and 0.95 + 8.4i along c."]}, "run_times": {"this_property": ["r²SCAN single point with independent-particle optics (10 atoms, 384 k-points, 192-point k-mesh for the optics, 156 bands, k·p interpolation between the k-points): 1.8 min on 4 vCPUs (AMD EPYC)."]}}